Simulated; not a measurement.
{"material": "amorphous La₀.₉Zr₀.₁O₁.₅₅ on In₂AsP", "family": "amorphous insulators on silicon, germanium and other cubic channels", "design": {"channel": "In2AsP", "host": "La", "guest": "Zr", "share": 0.1, "nitrogen": 0}, "what": "one cell of amorphous La₀.₉Zr₀.₁O₁.₅₅", "formula": "La32Zr4O56", "method": "Quenched from the melt with the learned potential PET-MAD, which also gave the vibrations, and relaxed with its cell in r²SCAN (our DFT code). The gap with vibrations is from one snapshot, so its difference from the gap at rest is noisy. A gap is at Γ. It passes over one filled level for every 20 anions, and up to as many empty ones that are spread over fewer than ten atoms. The optical permittivity is from r²SCAN in VASP.", "check_against_measurements": {"summary": "This method failed its check, against internal photoemission from one group on 12 channels and photoemission from seven groups on silicon. Between channels, a change in the insulator's conduction edge over the channel's valence edge was 0.68 eV off (root mean square), where 0.5 was allowed and predicting no change gives 0.70. A change of insulator was 0.69 eV off for electrons, against 0.64, and 0.87 for holes, against 0.92. Without silica, both were about twice as far off as predicting no change. Against internal photoemission, the conduction edges of insulators other than silica lay 0.5 eV too low on silicon, on average, and 0.5 eV too high on germanium. Barriers for holes were 0.7 eV too high on average, and Al₂O₃'s and HfO₂'s on silicon 0.9 to 2.3 eV too high. Nine of the alloy channels weren't compared, SiGe among them. The channel's gap, which the barrier for electrons subtracts, is unchecked, as are the density, the permittivity and the bonds.", "properties": {}}, "caveats": ["By our own rule, a cell is partly crystallised if its cations' strongest Bragg peak is over half a perfect crystal's. Glassy ones have 0.15 to 0.4 of it, and some lie between.", "The hybrid's gaps of these glasses can miss those of real films by about 2 eV either way. Silica's is 9.9 eV against a measured 8.9 (Afanas'ev and Stesmans, 2000)."], "quench_ps": 13.8, "partly_crystallised": true, "density_g_cm3": 6.389, "optical_permittivity_zz": 4.45, "gap_ev": {"r2scan": 4.103, "hse06": 5.111, "dielectric_dependent_pbe0": 5.634, "dielectric_dependent_pbe0_with_vibrations": 5.394}, "cations": {"La": {"anions_around": 6.844, "median_bond_angstrom": 2.487}, "Zr": {"anions_around": 6.0, "median_bond_angstrom": 2.127}}, "largest_force_left_ev_angstrom": 0.028, "structure_from_learned_potential": {"lattice_angstrom": [[11.45, 0.0, 0.0], [0.0, 11.45, 0.0], [0.0, 0.0, 11.45]], "sites_fractional": [["O", 0.3281, 0.9218, 0.4102], ["La", 0.6184, 0.5794, 0.3233], ["O", 0.1058, 0.9527, 0.2257], ["O", 0.6865, 0.3249, 0.3592], ["La", 0.1611, 0.3026, 0.8047], ["Zr", 0.4995, 0.8408, 0.4183], ["O", 0.3502, 0.2407, 0.8573], ["O", 0.964, 0.1735, 0.8221], ["La", 0.1291, 0.8513, 0.7432], ["Zr", 0.477, 0.8034, 0.1252], ["La", 0.3074, 0.0403, 0.909], ["La", 0.6734, 0.0598, 0.6594], ["O", 0.8358, 0.13, 0.5255], ["O", 0.0875, 0.5555, 0.4563], ["La", 0.3642, 0.5844, 0.5875], ["La", 0.6469, 0.0984, 0.3384], ["O", 0.7028, 0.1731, 0.1531], ["La", 0.15, 0.7917, 0.413], ["O", 0.5665, 0.5133, 0.5271], ["O", 0.5366, 0.3841, 0.9288], ["O", 0.4971, 0.4493, 0.2039], ["O", 0.6912, 0.8439, 0.7091], ["La", 0.015, 0.1032, 0.632], ["O", 0.775, 0.4369, 0.0183], ["O", 0.762, 0.4233, 0.7049], ["La", 0.2863, 0.6052, 0.8864], ["La", 0.3118, 0.5469, 0.2227], ["O", 0.2253, 0.3339, 0.2331], ["O", 0.349, 0.2839, 0.5815], ["Zr", 0.1095, 0.3366, 0.0993], ["O", 0.2436, 0.4471, 0.0206], ["La", 0.1346, 0.8078, 0.0857], ["La", 0.5017, 0.3003, 0.7465], ["O", 0.1104, 0.9453, 0.9378], ["La", 0.3171, 0.0459, 0.2419], ["O", 0.631, 0.7029, 0.1421], ["O", 0.0292, 0.9306, 0.4927], ["La", 0.1609, 0.349, 0.4508], ["O", 0.139, 0.6643, 0.2417], ["O", 0.8156, 0.9697, 0.3271], ["O", 0.0184, 0.3866, 0.9298], ["O", 0.4256, 0.1148, 0.0686], ["La", 0.8325, 0.8284, 0.8619], ["La", 0.8045, 0.3329, 0.5227], ["O", 0.9412, 0.3903, 0.374], ["O", 0.3015, 0.8138, 0.8451], ["O", 0.6691, 0.1762, 0.8307], ["O", 0.07, 0.6711, 0.8483], ["O", 0.8089, 0.5693, 0.2563], ["La", 0.3507, 0.0814, 0.5601], ["O", 0.4017, 0.6524, 0.054], ["La", 0.9345, 0.5684, 0.9845], ["La", 0.99, 0.0748, 0.334], ["O", 0.145, 0.1476, 0.4528], ["O", 0.8058, 0.9696, 0.0015], ["O", 0.439, 0.1553, 0.3585], ["O", 0.4392, 0.7101, 0.2981], ["O", 0.0362, 0.3373, 0.6262], ["O", 0.8681, 0.6616, 0.6098], ["La", 0.9829, 0.0817, 0.9988], ["La", 0.4836, 0.3391, 0.4245], ["O", 0.9299, 0.9258, 0.7149], ["O", 0.9416, 0.7392, 0.3586], ["La", 0.6018, 0.5621, 0.9874], ["La", 0.8426, 0.8405, 0.5166], ["La", 0.8177, 0.3156, 0.8583], ["La", 0.4039, 0.3124, 0.0573], ["O", 0.3207, 0.8923, 0.1075], ["La", 0.04, 0.5612, 0.6533], ["O", 0.1697, 0.1941, 0.0026], ["O", 0.9333, 0.756, 0.0635], ["O", 0.4679, 0.0368, 0.7386], ["La", 0.6249, 0.0673, 0.0057], ["O", 0.1867, 0.7138, 0.6039], ["O", 0.5668, 0.9858, 0.4981], ["La", 0.7996, 0.8029, 0.2094], ["O", 0.5451, 0.874, 0.9742], ["O", 0.0079, 0.4756, 0.1566], ["O", 0.6664, 0.7619, 0.4067], ["O", 0.9809, 0.2184, 0.1611], ["O", 0.4566, 0.7627, 0.5714], ["La", 0.8121, 0.3476, 0.1992], ["O", 0.2029, 0.0546, 0.7138], ["O", 0.757, 0.6386, 0.8732], ["La", 0.4909, 0.8302, 0.7714], ["O", 0.6047, 0.2321, 0.5759], ["O", 0.2337, 0.4869, 0.7285], ["Zr", 0.9821, 0.5668, 0.3132], ["O", 0.4829, 0.6116, 0.7862], ["O", 0.534, 0.9333, 0.246], ["La", 0.6816, 0.6096, 0.672], ["O", 0.329, 0.4822, 0.4174]]}, "structure_after_r2scan": {"lattice_angstrom": [[10.818, -0.113, -0.085], [-0.113, 12.121, 0.279], [-0.085, 0.279, 11.318]], "sites_fractional": [["O", 0.3225, 0.932, 0.3923], ["La", 0.6159, 0.5828, 0.3493], ["O", 0.0947, 0.971, 0.2012], ["O", 0.689, 0.2888, 0.3522], ["La", 0.1387, 0.3085, 0.8223], ["Zr", 0.4929, 0.8428, 0.3819], ["O", 0.3419, 0.2387, 0.8353], ["O", 0.9587, 0.1807, 0.8417], ["La", 0.0929, 0.8415, 0.7479], ["Zr", 0.4832, 0.8134, 0.0915], ["La", 0.3227, 0.0231, 0.883], ["La", 0.6636, 0.0487, 0.6978], ["O", 0.8249, 0.1263, 0.5316], ["O", 0.125, 0.5489, 0.4612], ["La", 0.335, 0.5567, 0.5664], ["La", 0.656, 0.0934, 0.3851], ["O", 0.7947, 0.2016, 0.081], ["La", 0.1635, 0.7871, 0.4339], ["O", 0.6102, 0.4665, 0.5381], ["O", 0.5561, 0.4071, 0.8825], ["O", 0.5226, 0.4576, 0.1804], ["O", 0.658, 0.7966, 0.7106], ["La", 0.0027, 0.0991, 0.6582], ["O", 0.7735, 0.4429, 0.0403], ["O", 0.8232, 0.4363, 0.7192], ["La", 0.2787, 0.6103, 0.866], ["La", 0.309, 0.5596, 0.2054], ["O", 0.2736, 0.3446, 0.2463], ["O", 0.3382, 0.3184, 0.5444], ["Zr", 0.1286, 0.3365, 0.1249], ["O", 0.257, 0.4465, 0.0168], ["La", 0.1358, 0.8207, 0.0793], ["La", 0.4907, 0.3092, 0.7116], ["O", 0.099, 0.9556, 0.9301], ["La", 0.3161, 0.0583, 0.2135], ["O", 0.6519, 0.7379, 0.0878], ["O", 0.0306, 0.9152, 0.5254], ["La", 0.1301, 0.3335, 0.4429], ["O", 0.1479, 0.6841, 0.2473], ["O", 0.8127, 0.9669, 0.3413], ["O", 0.0111, 0.373, 0.9758], ["O", 0.4439, 0.136, 0.0683], ["La", 0.7681, 0.8243, 0.9006], ["La", 0.7915, 0.3305, 0.544], ["O", 0.9179, 0.4314, 0.4123], ["O", 0.2899, 0.8166, 0.8367], ["O", 0.6464, 0.1729, 0.8431], ["O", 0.0661, 0.6537, 0.8519], ["O", 0.8125, 0.5797, 0.2465], ["La", 0.342, 0.0857, 0.5435], ["O", 0.3978, 0.6696, 0.0352], ["La", 0.9402, 0.57, 0.0025], ["La", 0.0001, 0.0532, 0.3568], ["O", 0.1446, 0.1432, 0.473], ["O", 0.8156, 0.9578, 0.049], ["O", 0.4401, 0.1461, 0.355], ["O", 0.4523, 0.726, 0.2569], ["O", 0.0275, 0.3059, 0.6219], ["O", 0.8618, 0.6698, 0.6198], ["La", 0.9844, 0.0859, 0.0266], ["La", 0.4705, 0.3348, 0.375], ["O", 0.8683, 0.9395, 0.7338], ["O", 0.9495, 0.7378, 0.3744], ["La", 0.6039, 0.5569, 0.0165], ["La", 0.8156, 0.8392, 0.5369], ["La", 0.7951, 0.3138, 0.8949], ["La", 0.4163, 0.3162, 0.0222], ["O", 0.3293, 0.9137, 0.0812], ["La", 0.016, 0.549, 0.6536], ["O", 0.1849, 0.2011, 0.042], ["O", 0.9334, 0.751, 0.0602], ["O", 0.4523, 0.0137, 0.7173], ["La", 0.6406, 0.0672, 0.0438], ["O", 0.1814, 0.7089, 0.6262], ["O", 0.5749, 0.9477, 0.507], ["La", 0.8071, 0.8109, 0.2168], ["O", 0.5593, 0.9098, 0.9452], ["O", 0.0465, 0.4813, 0.1906], ["O", 0.6648, 0.7578, 0.3956], ["O", 0.0192, 0.2437, 0.2466], ["O", 0.4097, 0.7376, 0.5034], ["La", 0.8302, 0.3544, 0.2157], ["O", 0.1987, 0.028, 0.704], ["O", 0.7613, 0.6318, 0.8885], ["La", 0.4508, 0.8155, 0.6921], ["O", 0.5824, 0.1981, 0.5769], ["O", 0.2098, 0.4748, 0.7315], ["Zr", 0.9885, 0.5823, 0.3241], ["O", 0.4528, 0.6173, 0.7375], ["O", 0.5481, 0.9375, 0.2227], ["La", 0.6804, 0.5893, 0.7012], ["O", 0.4022, 0.5205, 0.3828]]}, "run_times": ["r²SCAN and HSE06 on the channel's crystal in our DFT code (8 atoms): 118 s on 16 vCPUs (AMD EPYC).", "melt, quench and vibrations of the glass with PET-MAD, 6 runs (92 atoms): 1,346 to 2,226 s each on 4 vCPUs (AMD EPYC).", "r²SCAN relaxation of the glass in our DFT code, 6 runs (92 atoms): 296 to 988 s each on 16 vCPUs (AMD EPYC, Intel Xeon).", "levels of the glass in our DFT code, once with HSE06 and twice with dielectric-dependent PBE0, 6 runs (92 atoms): 270 to 587 s each on 16 vCPUs (AMD EPYC, Intel Xeon).", "melt and quench of the insulator on the channel with PET-MAD, 10 runs (230 atoms): 666 to 1,127 s each on 16 vCPUs (AMD EPYC, Intel Xeon).", "r²SCAN relaxation of the stack in our DFT code, 10 runs (230 atoms): 322 to 1,044 s each on 16 vCPUs (AMD EPYC, Intel Xeon)."]}